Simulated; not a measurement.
{"formula": "CoRuO4", "space_group": "P2_1/c", "property": "electric field gradients and quadrupole couplings", "method": {"name": "r²SCAN+U (U = 2.3 eV on Co)", "program": "dft", "known_error": "In our tests on 74 crystals, none a known magnet or with a U, 83 quadrupole couplings lay typically 10% from the measured ones, but small ones can be far off, and in four salts with nearly degenerate d orbitals Fe's Mössbauer splittings were mostly 1.6 to 3 times too large."}, "notes": ["The gradients are for atoms at rest. Vzz is the tensor's principal value of largest size. A coupling is the size of eQVzz/h, for the isotope's tabulated quadrupole moment Q (Stone, IAEA, INDC(NDS)-0833, 2021). A site's number counts its element's sites in the structure's order.", "The remaining notes are on the crystal's structure and ground state.", "r²SCAN+U can choose the wrong magnetic order, or give one to a crystal that really has none."], "caution": "The crystal's structure or ground state is in some doubt; see the notes after the results.", "structure": {"cell": {"a": 5.414, "b": 4.484, "c": 5.472, "beta": 112.1}, "sites": [["Co", "2a", 0, 0, 0], ["Ru", "2d", 0.5, 0, 0.5], ["O", "4e", 0.1641, 0.202, 0.3649], ["O", "4e", 0.3489, 0.71, 0.6665]], "relaxed_in": "r²SCAN+U (U = 2.3 eV on Co)", "starting_structure": "a calculated one from the Alexandria database"}, "values": {"sites": {"Co": {"Vzz_1e21_V_per_m2": 13.1, "asymmetry": 0.38, "Vzz_axis": "towards a neighbouring O", "isotope": "59Co", "quadrupole_coupling_size_MHz": 133, "highest_NQR_line_MHz": 28.1}, "Ru": {"Vzz_1e21_V_per_m2": -4.06, "asymmetry": 0.63, "isotope": "101Ru", "quadrupole_coupling_size_MHz": 45.1, "highest_NQR_line_MHz": 12.7}, "O1": {"Vzz_1e21_V_per_m2": -6.23, "asymmetry": 0.43, "isotope": "17O", "quadrupole_coupling_size_MHz": 3.85, "highest_NQR_line_MHz": 1.12}, "O2": {"Vzz_1e21_V_per_m2": -7.39, "asymmetry": 0.77, "isotope": "17O", "quadrupole_coupling_size_MHz": 4.58, "highest_NQR_line_MHz": 1.26}}}, "ground_state": {"method": "r²SCAN+U", "program": "dft", "energy_above_hull_meV_per_atom": 38, "magnetic_order": "antiferromagnetic", "kind_of_order_is_decided_in_this_method": false}, "notes_on_the_results": {"notes": ["By Löwdin's projections, Co's d orbitals hold 6.91 electrons, and dxy + dx²−y² − (dxz + dyz)/2 − dz² is +0.63, with z along the axis of Vzz. These counts move charge from anions to cations, so they compare only between sites with like neighbours, and to about 0.03 electron. A positive imbalance makes Vzz more positive, but uneven p orbitals, which aren't counted, often outweigh it.", "The gradients are those of the magnetic state, whose order, uneven filling of the orbitals or slight distortion can give a site a gradient or an asymmetry that the structure's symmetry forbids. Where it makes a site's atoms differ, the largest is given. Vzz runs from −6.23 to −5.93 at O1 and from −7.39 to +6.12 at O2. An NQR line leaves out the hyperfine field of that order, which would split it.", "The remaining notes are on the crystal's structure and ground state.", "Another structure of this formula, one from our own calculations in space group Cmmm, lies 8 meV per atom below the crystal.", "In its magnetic order, a distortion shifts atoms by up to 0.04 Å, which is averaged out in the structure that is given.", "The electrons with a U may settle in several states, and this is the lowest that a search found in this cell.", "The crystal has moments on Ru, which has no U, and in our tests on such compounds the gap in r²SCAN+U was typically a third of HSE06's.", "The ground state leaves out spin–orbit coupling, which is strong on Ru, and can change or remove the moments, and with them the order and any gap."]}, "run_times": {"this_property": ["r²SCAN+U single point with electric field gradients (24 atoms, 168 k-points, spin-polarised): 91 s on 16 vCPUs (AMD EPYC).", "r²SCAN+U single point (24 atoms, 168 k-points, spin-polarised): 2.0 min on 16 vCPUs (AMD EPYC).", "Together these used 56 vCPU-minutes."]}}